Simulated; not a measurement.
{"formula": "SrSO4", "space_group": "P2_1/c", "property": "band gap under pressure", "method": {"name": "r²SCAN, from cells of slightly less and more volume with the shape and atoms relaxed, at 0 K", "program": "dft", "known_error": "In our tests of r²SCAN on nine mostly stiff crystals without moments, the gap's dE/d ln V was on average 1.0 eV from the measured one and its dE/dP 7 meV per GPa, though a soft crystal's error per GPa can be many times that."}, "notes": ["The remaining notes are on the crystal's structure and ground state.", "The gap in r²SCAN is typically 20 to 30% too narrow, by our tests."], "structure": {"cell": {"a": 6.6, "b": 7.17, "c": 8.452, "beta": 127.11}, "sites": [["Sr", "4e", 0.179, 0.1614, 0.2797], ["S", "4e", 0.3062, 0.6658, 0.1943], ["O", "4e", 0.1272, 0.6732, 0.6246], ["O", "4e", 0.2059, 0.5151, 0.2484], ["O", "4e", 0.3179, 0.6107, 0.0311], ["O", "4e", 0.4338, 0.2168, 0.1355]], "relaxed_in": "r²SCAN", "starting_structure": "a guess, made by putting other elements into another crystal's structure, and relaxing or resizing it with learned potentials"}, "values": {"gap_slope_with_pressure_meV_per_GPa": 97.6, "gap_slope_with_log_volume_eV": -6.36, "least_direct_gap_slope_with_log_volume_eV": -6.41, "hydrostatic_bulk_modulus_GPa": 65.2}, "measured": ["Measured on SrSO4 (celestite, Pnma): bulk modulus 81.9 GPa (isotropic polycrystal average).", "Measured on SrSO4 (Pnma): bulk modulus 82 GPa.", "Measured on SrSO4 (celestite, Pnma): bulk modulus 82.5 GPa."], "ground_state": {"method": "r²SCAN", "program": "dft", "energy_above_hull_meV_per_atom": 0, "band_gap_eV": 6.86, "magnetic_order": "none"}, "notes_on_the_results": {"notes": ["With 2% less and more volume (steps of 0.02 in ln V), and the shape and atoms relaxed, the pressure changes by +1.37 and −1.23 GPa, which is a bulk modulus of 65.2 GPa. Each 1% of volume changes a by 0.25%, b by 0.33% and c by 0.22%, and the angles too.", "The r²SCAN gap changes by +127 meV when squeezed and by −127 meV when stretched, so dE/d ln V is −6.36 eV and dE/dP is 97.6 meV per GPa.", "The least direct gap changes by +129 meV when squeezed and by −127 meV when stretched, so its dE/d ln V is −6.41 eV and its dE/dP is 98.3 meV per GPa."]}, "run_times": {"this_property": ["r²SCAN relaxation in a fixed cell, 7 runs (24 atoms, 126 k-points): from 11 s (3 steps) to 62 s (5 steps) on 16 vCPUs, summing to 3.0 min.", "r²SCAN single point with band energies, 3 runs (24 atoms, 36 k-points, bands at 54 k-points): 8 to 22 s each on 16 vCPUs, summing to 39 s.", "Together these used 58 vCPU-minutes."]}}